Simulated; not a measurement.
{"step": "Zn(C2H5)* → Zn* + C2H5*", "face": "Cu(111)", "about": "Part of a network of reactions for the thermal atomic layer deposition of Cu on itself. The slab was cut from the crystal at rev-vdW-DF2's lattice (a = 3.608 Å), and is 6.2 Å thick, with its lowest 50% of atoms held. In rev-vdW-DF2's tests of this slab with Cl, CO and an adatom, a finer k-mesh than the energies' moved an energy of adsorption by up to 0.02 eV (1.4%), a wider cell (where the site was the same) by 0.03 eV (2.2%), and more held layers by 0.04 eV (3.0%), where the percentages are of those energies' mean size.", "method": "Plane-wave PAW DFT in our DFT code. rev-vdW-DF2 made the structures and vibrations, from starts that learned potentials proposed, and r²SCAN+rVV10, optB88-vdW and RPBE are single points on those structures. optB88-vdW is close kin to rev-vdW-DF2, so their agreement shows little, and RPBE has no dispersion, so it binds large fragments too weakly. A star marks what is adsorbed. Each fragment is alone in its cell on a clean face, where a film that grows is crowded and rough. Energies are electronic, with no zero-point energy unless they say so. The slab is Cu64, with its lowest 32 atoms held, in a cell of 0.90 nm² by 25 Å, with a dipole correction. Its k-mesh is 2×2 shifted for structures and 4×4 shifted for energies, which are extrapolated from a Gaussian smearing of 0.2 eV. Each energy had a search for lower electronic states. rev-vdW-DF2's also tested for a magnet, and the other methods have spin only where it found one. Wavenumbers are with the slab held still, so by the reduced mass the stretch of a bond to one of its atoms is too low, by up to about half where that atom is much the lighter. Reactants and products are each at their lowest found, and apart, from runs that aren't among those timed here. Atoms count as bonded within 1.22 times the sum of their covalent radii plus 0.1 Å, and hollows of different stacking aren't told apart.", "search": "The learned potential PET-MAD began 18 scans and 40 guesses with the bonds half made, and refined the lowest, which it also tried at 24 other places. Another learned potential climbed from 32 copies of the lowest tops. DFT tried 3 of the lowest paths, and a lower one may exist. Moves between sites and conformers are taken to be faster than the step. One calculator jumped between all these structures, which is the likely cause of any warning on its trajectory's energy.", "known_errors": ["Against 15 barriers of small molecules on Ru, Rh, Ir and NiAl, derived from measurements (three are those of functionals that match molecular beams, one of them RPBE), the mean absolute error was 0.41 eV (46% of the mean size) in rev-vdW-DF2, 0.50 (55%) in r²SCAN+rVV10, 0.35 (39%) in optB88-vdW and 0.16 (18%) in RPBE. On average rev-vdW-DF2 put the 7 from the gas 0.56 eV (77%) too low, the 5 splittings on the surface 0.29 eV (31%) too low and the 3 recombinations 0.28 eV (22%) too high. In rev-vdW-DF2, 29 differences between them of over 0.2 eV (0.87 on average) were 58% off, and 86% had the right sign. So rev-vdW-DF2 missed our pass mark (0.2 eV and 25%, with differences under 50% off and 85% right in sign). RPBE met it. Trends between faces are barely tested. No measured case had a halogen, a precursor or a large ligand, or was on Mo or a silicide.", "In all 26 whole reactions that were checked against tabulated enthalpies (of metal halides, carbonyls and RuO₄), all four methods put the way from the gaseous precursor to the film too far uphill, by a mean 1.6 to 1.9 eV a molecule (47% to 57% of the mean size). Their spread doesn't show this error, and how it's shared among the steps is unknown.", "A random 162 steps were searched again on PET-MAD alone, about three times as hard and from another seed. In rev-vdW-DF2 its top was over 0.1 eV lower (about 14% of a typical barrier) in 24, and that much higher in 11. Only 10 of the lower ones were converged saddles that lead to the products, and those were at most 0.5 eV lower.", "As a test of the program alone, VASP made r²SCAN+rVV10 single points on the same structures for 1099 steps of smaller fragments without spin. Its barriers differed from our DFT code's by a mean 0.004 eV (0.6% of their mean size), and by at most 0.03."], "outcome": "The top is a saddle that was converged on DFT's forces, with a negative curvature along its mode. DFT relaxations from its two sides gave the structures before and after it. Those could stop at 0.05 eV/Å, so either may be a shelf and no true minimum.", "top_above_the_reactants_eV": {"rev-vdW-DF2": 0.95, "r²SCAN+rVV10": 0.9, "optB88-vdW": 0.96, "RPBE": 1.33, "range": "0.43 eV, 42% of their mean size (0.06 eV without RPBE)"}, "reaction_energy_eV": {"rev-vdW-DF2": 0.59, "r²SCAN+rVV10": 0.56, "optB88-vdW": 0.61, "RPBE": 1.05, "range": "0.49 eV, 70% of their mean size (0.05 eV without RPBE)", "signs": "agree"}, "rates": {"about": "By transition-state theory, at kT/h over the highest in free energy of the top and the two sides, with no tunnelling, diffusion or count of equivalent paths. Where two fragments meet, a constant is per site, and is to be multiplied by both coverages. The adsorbate's atoms vibrate harmonically on a rigid slab, with imaginary modes and those under 50 cm⁻¹ raised to that, which understates the entropy of what is loosely bound.", "°C": [200, 300, 400], "forward": {"rev-vdW-DF2_zero_point_change_to_the_top_eV": -0.05, "rev-vdW-DF2_prefactor_over_the_top_at_300_°C_per_s": "7.9e+11", "log10_rate_constant_per_s": {"rev-vdW-DF2": [2.2, 3.9, 5.1], "r²SCAN+rVV10": [2.8, 4.4, 5.5], "optB88-vdW": [2.2, 3.9, 5.1], "RPBE": [-1.8, 0.6, 2.3], "range": [4.6, 3.8, 3.2], "range_without_RPBE": [0.6, 0.5, 0.4]}}, "backward": {"rev-vdW-DF2_zero_point_change_to_the_top_eV": -0.01, "rev-vdW-DF2_prefactor_over_the_top_at_300_°C_per_s": "1.7e+12", "log10_rate_constant_per_s": {"rev-vdW-DF2": [8.4, 9.1, 9.6], "r²SCAN+rVV10": [8.7, 9.3, 9.8], "optB88-vdW": [8.6, 9.3, 9.7], "RPBE": [9.3, 9.8, 10.2], "range": [0.9, 0.7, 0.6], "range_without_RPBE": [0.3, 0.2, 0.2]}}}, "in_rev-vdW-DF2": {"apart": {"Zn(C2H5)*": "Zn to 3 Cu", "Zn*": "Zn to 3 Cu", "C2H5*": "C to 2 Cu"}, "along_the_path": {"before": {"eV_against_the_top_on_the_structures_mesh": -0.9, "parting_Zn1–C2_Å": 1.97, "bonded": "Zn to 3 Cu"}, "top": {"eV_against_the_top_on_the_structures_mesh": 0.0, "parting_Zn1–C2_Å": 2.39, "bonded": "Zn to 4 Cu; C to 1 Cu"}, "after": {"eV_against_the_top_on_the_structures_mesh": -0.36, "parting_Zn1–C2_Å": 4.09, "bonded": "Zn to 3 Cu; C to 2 Cu"}}, "at_the_top": {"bonds_to_the_slab_Å": {"Zn1–Cu(s)": [2.36, 2.37, 2.61, 2.79], "C2–Cu(s)": [2.13]}, "own_bonds_Å": {"Zn1–C2": 2.39, "C2–H3": 1.1, "C2–H4": 1.12, "C2–C5": 1.53, "C5–H6": 1.1, "C5–H7": 1.1, "C5–H8": 1.1}, "bader_charge_e": 0.02, "bader_charges_e": {"Zn1": 0.33, "C2": -0.28, "H3": 0.02, "H4": -0.05, "C5": 0.03, "H6": -0.01, "H7": -0.01, "H8": -0.01}, "work_function_eV": {"clean": 5.02, "with_it": 4.36}, "d_band_centre_of_the_bonded_atoms_when_clean_eV": -2.44, "largest_move_of_a_slab_atom_Å": 0.33, "wavenumbers_cm-1": "99i 47 67 84 103 171 189 205 319 436 837 927 979 1114 1172 1355 1373 1422 1433 2738 2902 2915 2958 2974", "structure_Å": "Zn1 0.00 0.00 1.83; C2 -0.15 -2.30 2.45; H3 -0.95 -3.06 2.40; H4 -0.62 -1.55 3.13; C5 1.12 -2.84 3.10; H6 0.96 -3.09 4.16; H7 1.96 -2.13 3.04; H8 1.46 -3.76 2.59; Cu(s) -1.37 0.07 -0.09; Cu(s) -0.01 -2.14 0.33; Cu(s) 1.37 0.07 -0.09; Cu(s) 0.00 2.19 0.11"}}, "run_times": ["a search for a fragment's poses with the learned potential PET-MAD (72 atoms): 576 s on 16 vCPUs (Intel Xeon).", "a search for a step's saddles with the learned potential PET-MAD (72 atoms): 877 s on 16 vCPUs (AMD EPYC).", "rev-vdW-DF2 search for a saddle and its ends in our DFT code, with the learned potential PET-MAD choosing the steps, 2 runs (72 atoms): 452 to 2,326 s each on 16 vCPUs (AMD EPYC, Intel Xeon).", "rev-vdW-DF2 relaxation of a slab in our DFT code (64 atoms): 33 s on 16 vCPUs (AMD EPYC).", "rev-vdW-DF2 single point on a slab in our DFT code, with a search for lower electronic states, 3 runs (64 to 72 atoms): 22 to 346 s each on 16 vCPUs (AMD EPYC).", "r²SCAN+rVV10 single point on a slab in our DFT code, with a search for lower electronic states, 2 runs (64 to 72 atoms): 210 to 292 s each on 16 vCPUs (AMD EPYC).", "optB88-vdW single point on a slab in our DFT code, with a search for lower electronic states, 2 runs (64 to 72 atoms): 73 to 113 s each on 16 vCPUs (AMD EPYC, Intel Xeon).", "RPBE single point on a slab in our DFT code, with a search for lower electronic states, 2 runs (64 to 72 atoms): 50 to 51 s each on 16 vCPUs (AMD EPYC).", "searches for saddles and their ends with a learned potential, and not DFT (72 atoms): 28 s on one shared H100.", "rev-vdW-DF2 force constants of an adsorbate by finite differences in our DFT code, 2 runs (72 atoms): 323 to 374 s each on 16 vCPUs (AMD EPYC)."]}